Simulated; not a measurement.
{"material": "P-3m1 Ag₂F(01-11) on Fd-3m HfMo₂(110)", "family": "joints between two conductors", "design": {"substrate": "HfMo2", "film": "Ag2F", "fit": 1}, "method": "One abrupt interface between two stoichiometric slabs in vacuum, at 0 K, with the film strained to the substrate. Indices are on the axes of each space group's standard setting. Each crystal was relaxed beforehand in r²SCAN+rVV10 in VASP. The learned potential PET-MAD ranked its faces and endings, and with D3 chose the arrangement, and but for magnetic metals and some other magnets set the film's thinning and inner displacements and each slab's far face, which DFT holds as they are. r²SCAN+rVV10 in our DFT code (PAW, 480 eV, dipole correction) relaxed up to 6 Å on each side of the interface, and the same atoms of each slab alone, for up to three pairs of endings. The values are those of the pair with the highest work of separation less the cost of its two cuts, which is the potential's less what the bare slabs gain in DFT.", "check_against_measurements": {"summary": "The works were compared with published values for 30 pairs. The 6 pairs of solid elements, whose values rest on estimated surface energies, were 0.27 J/m² off (root mean square), but the 24 of a metal on a carbide, nitride or boride, mostly measured as liquid drops and then raised by 28% (the median by which the solid metals' calculated surface energies exceed their liquids' measured surface tensions), were 1.3 J/m² too high on average, and their differences hardly beat predicting none (1.15 against 1.26 J/m²). The work functions of 41 faces, nearly all of elements, were 0.31 eV off, and 0.11 eV too low on average. Works between other compounds, and the distance, are unchecked. About a fifth of the library was added after this comparison: most of its magnets, ordered alloys and semimetals, every crystal of over 24 atoms, and those with Pr, Nd or a noble gas.", "properties": {"work of separation": {"bar": "missed, with an error in a change of 1.18 J/m², against a bar of 0.45 and 1.44 for predicting no change", "least_change_taken_as_resolved": "1.45 J/m²"}, "contact potential": {"bar": "missed, with an error in a change of 0.41 eV, against a bar of 0.30 and 0.82 for predicting no change", "least_change_taken_as_resolved": "0.45 eV"}}}, "warnings": ["Nothing tests how far the two crystals would react in time, or whether this interface could be grown. Other faces, endings or oxygen contents can give very different values."], "caution": "Some of these results are doubtful; see the notes after them.", "substrate": {"formula": "HfMo2", "space_group": "Fd-3m", "lattice_lengths_A": [7.535, 7.535, 7.535], "face": "(110)", "cells_in_the_ending": 1, "outer_planes_before_relaxing": "Hf₂Mo₂, Mo₂ at 1.3 Å, Hf₂Mo₂ at 2.7 Å", "on_the_relaxed_bare_face": "each element's outermost atom lies at a depth of 0.0 Å for Mo and 0.1 Å for Hf", "bare_work_function_eV": 4.05}, "film": {"formula": "Ag2F", "space_group": "P-3m1", "lattice_lengths_A": [2.97, 2.97, 5.714], "face": "(01-11)", "cells_in_the_ending": 1, "outer_planes_before_relaxing": "Ag₂F, Ag₂F at 2.4 Å", "on_the_relaxed_bare_face": "each element's outermost atom lies at a depth of 0.0 Å for F and 0.0 Å for Ag", "note": "The lattice lengths are the unstrained crystal's, and the bare levels the strained film's.", "bare_work_function_eV": 4.78}, "fit": "6 cells of Ag₂F(01-11) on 3 of HfMo₂(110), with [2-1-10] along [1-1-2], in 120.4 Å² and 180 atoms; the film is strained by +4.1% and +3.6% in the plane and −4.2% along its normal", "values": {"work_of_separation_J_per_m2": 3.62, "shortest_distance_across_A": 2.08, "contact_potential_eV": 0.74}, "standard_errors": {}, "definitions": {"work_of_separation_J_per_m2": "The energy to part the interface into two relaxed slabs, with the film still strained.", "shortest_distance_across_A": "The shortest distance between an atom of the substrate and one of the film.", "contact_potential_eV": "The film's work function less the substrate's, on the bare faces that join."}, "search": ["the learned potential PET-MAD, with D3's dispersion, relaxed 64 placings of 3 pairs of endings, and has a work of separation of 3.46 J/m² for this one", "HfMo₂ ends, before relaxing and in one cell of its face, in Hf₂Mo₂, Mo₂ at 1.3 Å, Hf₂Mo₂ at 2.7 Å", "Ag₂F ends, before relaxing and in one cell of its face, in Ag₂F, Ag₂F at 2.4 Å"], "other_endings": ["in the same DFT with HfMo₂ ending in Mo, Hf₂Mo₂ at 1.3 Å, Mo₂ at 2.7 Å (the cut goes through a plane of Mo₂, and leaves it partly filled, with Mo), which ranks 0.47 J/m² behind: contact potential +0.67 eV and work of separation 3.19 J/m², with a bare work function of 4.11 eV for HfMo₂ and F–Mo nearest across (its joined cell's furthest atom, of F, moved 2.23 Å; less sure, for a rearranged joined cell and the start of a reaction or of mixing)", "in the same DFT with HfMo₂ ending in Mo₂, Hf₂Mo₂ at 1.3 Å, Mo₂ at 2.7 Å, which ranks 0.51 J/m² behind: contact potential +0.99 eV and work of separation 3.15 J/m², with a bare work function of 3.80 eV for HfMo₂ and F–Mo nearest across (its joined cell's furthest atom, of F, moved 1.94 Å; less sure, for a rearranged joined cell, the start of a reaction or of mixing and a slab that may have changed form)"], "bonding": "shortest distance across 2.08 Å (F–Hf, the film's atom first); contacts within 1.17 times their covalent radii and 0.7 Å of both atoms' shortest: F–Hf 8.3 per nm² at 2.08–2.20 Å, F–Mo 3.3 per nm² at 2.17–2.34 Å, Ag–Mo 15.8 per nm² at 2.78–3.47 Å", "structure": {"cell_A": [[5.328, 7.535, 0.0], [-10.656, 7.535, 0.0], [0.0, 0.0, 38.4]], "symbols": "Mo Mo Hf Hf Mo Mo Mo Mo Hf Hf Mo Mo Mo Mo Hf Hf Mo Mo Mo Mo Hf Hf Mo Mo Mo Mo Hf Hf Mo Mo Mo Mo Hf Hf Mo Mo Mo Mo Hf Hf Mo Mo Mo Mo Hf Hf Mo Mo Mo Mo Hf Hf Mo Mo Mo Mo Hf Hf Mo Mo Mo Mo Hf Hf Mo Mo Mo Mo Hf Hf Mo Mo Mo Mo Hf Hf Mo Mo Mo Mo Hf Hf Mo Mo Mo Mo Hf Hf Mo Mo Ag F Ag Ag F Ag Ag F Ag Ag F Ag Ag F Ag Ag F Ag Ag F Ag Ag F Ag Ag F Ag Ag F Ag Ag F Ag Ag F Ag Ag F Ag Ag F Ag Ag F Ag Ag F Ag Ag F Ag Ag F Ag Ag F Ag Ag F Ag Ag F Ag Ag F Ag Ag F Ag Ag F Ag Ag F Ag Ag F Ag Ag F Ag Ag F Ag Ag F Ag Ag F Ag", "substrate_atoms": 90, "positions_from_the_learned_potential_A": [[-2.65, 10.39, 7.63], [-5.32, 14.09, 7.63], [-2.66, 13.18, 8.8], [-5.32, 11.31, 8.8], [-3.99, 8.47, 8.72], [-1.33, 8.48, 8.73], [-5.32, 14.11, 10.08], [-2.66, 10.39, 10.08], [-5.33, 9.42, 11.4], [-2.66, 7.54, 11.4], [-6.66, 4.71, 11.41], [-3.99, 12.24, 11.42], [-2.66, 10.36, 12.72], [-5.33, 14.13, 12.72], [-7.99, 5.65, 14.05], [-5.33, 11.3, 14.05], [-4.0, 8.48, 14.05], [-1.33, 8.48, 14.05], [-5.33, 14.11, 15.35], [-2.66, 10.37, 15.35], [-5.32, 9.4, 16.67], [-2.67, 7.54, 16.67], [-1.32, 12.23, 16.74], [-3.99, 12.23, 16.76], [-2.63, 10.34, 18.07], [-5.33, 14.17, 17.98], [-7.97, 5.64, 19.28], [-5.32, 11.2, 19.3], [-4.01, 8.5, 19.29], [-1.37, 8.48, 19.27], [-7.98, 10.39, 7.63], [0.01, 6.56, 7.63], [2.67, 5.65, 8.8], [0.01, 3.78, 8.8], [-9.32, 8.47, 8.72], [-6.66, 8.48, 8.73], [0.0, 6.57, 10.08], [-7.99, 10.39, 10.08], [0.0, 1.89, 11.4], [-7.99, 7.54, 11.4], [-6.66, 12.25, 11.41], [1.33, 4.71, 11.42], [-7.99, 10.36, 12.72], [0.0, 6.59, 12.72], [2.66, 5.65, 14.05], [-0.0, 3.77, 14.05], [-9.32, 8.48, 14.05], [-6.66, 8.48, 14.05], [-0.0, 6.58, 15.35], [-7.99, 10.37, 15.36], [-0.02, 1.89, 16.66], [-7.98, 7.53, 16.67], [-6.66, 12.22, 16.78], [1.34, 4.72, 16.74], [-8.01, 10.3, 18.02], [-0.0, 6.6, 18.04], [2.73, 5.69, 19.31], [0.06, 3.72, 19.22], [-9.38, 8.5, 19.2], [-6.63, 8.46, 19.23], [-2.65, 2.86, 7.63], [-5.32, 6.56, 7.63], [-2.66, 5.65, 8.8], [-5.32, 3.78, 8.8], [1.34, 8.47, 8.72], [-1.33, 0.94, 8.73], [-5.32, 6.57, 10.08], [-2.66, 2.85, 10.08], [0.0, 9.42, 11.4], [2.67, 7.54, 11.4], [-1.33, 4.71, 11.41], [-3.99, 4.71, 11.42], [-2.66, 2.83, 12.72], [-5.33, 6.59, 12.72], [-2.66, 5.65, 14.05], [0.0, 11.3, 14.05], [1.33, 8.48, 14.05], [4.0, 8.48, 14.05], [-5.33, 6.57, 15.35], [-2.67, 2.84, 15.36], [0.01, 9.42, 16.7], [2.67, 7.55, 16.68], [-1.34, 4.71, 16.75], [-4.0, 4.7, 16.78], [-2.69, 2.85, 18.09], [-5.33, 6.58, 18.07], [-2.63, 5.76, 19.35], [0.0, 11.26, 19.45], [1.37, 8.48, 19.26], [4.0, 8.45, 19.29], [-3.85, 3.04, 30.69], [-4.56, 5.46, 30.77], [-7.16, 5.35, 30.56], [-3.86, 4.93, 28.48], [-6.34, 4.83, 28.37], [-7.18, 7.23, 28.32], [-5.67, 4.38, 26.2], [-6.47, 6.74, 26.14], [-9.03, 6.59, 26.08], [-5.41, 6.31, 23.89], [-4.19, 13.61, 23.12], [-4.43, 3.54, 23.84], [-7.41, 5.41, 22.25], [-4.26, 12.61, 20.55], [-5.22, 6.43, 20.94], [-8.29, 8.07, 30.69], [1.65, 2.95, 30.77], [-0.94, 2.84, 30.56], [-8.3, 9.96, 28.48], [-0.12, 2.31, 28.37], [-0.97, 4.71, 28.32], [0.54, 1.87, 26.2], [-0.26, 4.23, 26.14], [-2.82, 4.08, 26.08], [0.12, 3.53, 23.94], [-2.16, 3.42, 23.35], [-9.18, 8.36, 23.85], [-2.37, 2.76, 21.1], [-4.49, 4.08, 21.28], [0.32, 2.12, 21.63], [-2.08, 5.56, 30.69], [-2.79, 7.97, 30.77], [-5.38, 7.86, 30.56], [-2.08, 7.45, 28.48], [-4.56, 7.34, 28.37], [-5.41, 9.74, 28.32], [-3.9, 6.89, 26.2], [-4.7, 9.26, 26.14], [-7.26, 9.1, 26.08], [-3.71, 8.67, 24.03], [-7.2, 7.52, 23.11], [-2.76, 5.9, 23.84], [-5.36, 9.16, 21.69], [-8.09, 7.44, 20.57], [-2.75, 7.76, 21.7], [-6.52, 10.58, 30.69], [3.43, 5.46, 30.77], [0.83, 5.35, 30.56], [-6.52, 12.47, 28.48], [1.66, 4.83, 28.37], [0.81, 7.23, 28.32], [2.32, 4.38, 26.2], [1.52, 6.74, 26.14], [-1.04, 6.59, 26.08], [1.72, 6.07, 23.97], [-0.49, 5.99, 23.4], [-7.85, 10.8, 23.81], [-0.03, 6.42, 20.87], [-2.18, 5.19, 21.24], [1.61, 4.48, 21.72], [-0.3, 8.07, 30.69], [-1.01, 10.48, 30.77], [-3.61, 10.37, 30.56], [-0.31, 9.96, 28.48], [-2.78, 9.85, 28.37], [-3.63, 12.25, 28.32], [-2.12, 9.4, 26.2], [-2.92, 11.77, 26.14], [-5.48, 11.62, 26.08], [-1.77, 10.89, 23.92], [-5.94, 9.67, 23.82], [-0.94, 8.34, 23.79], [-4.32, 11.29, 23.19], [-6.68, 12.1, 20.63], [-2.61, 10.52, 21.06], [-4.74, 13.09, 30.69], [-0.12, 0.44, 30.77], [2.61, 7.86, 30.56], [-10.08, 7.45, 28.48], [3.43, 7.34, 28.37], [-2.74, 2.2, 28.32], [4.09, 6.89, 26.2], [-2.03, 1.72, 26.14], [0.74, 9.1, 26.08], [-1.33, 1.01, 23.82], [1.38, 8.57, 23.52], [-6.37, 13.21, 23.79], [2.45, 7.45, 21.7], [-0.01, 9.41, 20.68], [-5.55, 14.57, 21.46]], "relaxed_positions_A": [[-2.65, 10.39, 7.63], [-5.32, 14.09, 7.63], [-2.66, 13.18, 8.8], [-5.32, 11.31, 8.8], [-3.99, 8.47, 8.72], [-1.33, 8.48, 8.73], [-5.32, 14.11, 10.08], [-2.66, 10.39, 10.08], [-5.33, 9.42, 11.4], [-2.66, 7.54, 11.4], [-6.66, 4.71, 11.41], [-3.99, 12.24, 11.42], [-2.66, 10.36, 12.72], [-5.33, 14.13, 12.72], [-7.99, 5.65, 14.05], [-5.33, 11.3, 14.05], [-4.0, 8.48, 14.05], [-1.33, 8.48, 14.05], [-5.33, 14.12, 15.37], [-2.66, 10.37, 15.36], [-5.33, 9.4, 16.71], [-2.66, 7.55, 16.73], [-1.33, 12.25, 16.74], [-3.99, 12.23, 16.74], [-2.65, 10.35, 18.07], [-5.33, 14.18, 17.99], [-7.99, 5.68, 19.27], [-5.29, 11.22, 19.32], [-4.0, 8.5, 19.33], [-1.34, 8.5, 19.32], [-7.98, 10.39, 7.63], [0.01, 6.56, 7.63], [2.67, 5.65, 8.8], [0.01, 3.78, 8.8], [-9.32, 8.47, 8.72], [-6.66, 8.48, 8.73], [0.0, 6.57, 10.08], [-7.99, 10.39, 10.08], [0.0, 1.89, 11.4], [-7.99, 7.54, 11.4], [-6.66, 12.25, 11.41], [1.33, 4.71, 11.42], [-7.99, 10.36, 12.72], [0.0, 6.59, 12.72], [2.66, 5.65, 14.05], [0.0, 3.77, 14.05], [-9.32, 8.48, 14.05], [-6.66, 8.48, 14.05], [-0.01, 6.59, 15.38], [-7.99, 10.37, 15.37], [-0.0, 1.89, 16.69], [-7.99, 7.54, 16.69], [-6.65, 12.22, 16.76], [1.32, 4.73, 16.76], [-8.01, 10.31, 18.03], [0.01, 6.65, 18.08], [2.73, 5.68, 19.29], [-0.06, 3.78, 19.29], [-9.38, 8.52, 19.26], [-6.66, 8.46, 19.26], [-2.65, 2.86, 7.63], [-5.32, 6.56, 7.63], [-2.66, 5.65, 8.8], [-5.32, 3.78, 8.8], [1.34, 8.47, 8.72], [-1.33, 0.94, 8.73], [-5.32, 6.57, 10.08], [-2.66, 2.85, 10.08], [0.0, 9.42, 11.4], [2.67, 7.54, 11.4], [-1.33, 4.71, 11.41], [-3.99, 4.71, 11.42], [-2.66, 2.83, 12.72], [-5.33, 6.59, 12.72], [-2.66, 5.65, 14.05], [0.0, 11.3, 14.05], [1.33, 8.48, 14.05], [4.0, 8.48, 14.05], [-5.33, 6.58, 15.36], [-2.67, 2.84, 15.37], [0.0, 9.42, 16.73], [2.66, 7.54, 16.71], [-1.35, 4.73, 16.77], [-4.0, 4.72, 16.77], [-2.68, 2.78, 18.02], [-5.34, 6.64, 18.06], [-2.69, 5.71, 19.38], [-0.02, 11.31, 19.35], [1.39, 8.51, 19.34], [4.02, 8.46, 19.34], [-3.88, 3.02, 30.7], [-4.59, 5.44, 30.77], [-7.18, 5.33, 30.56], [-3.89, 4.91, 28.48], [-6.36, 4.8, 28.37], [-7.21, 7.2, 28.32], [-5.7, 4.36, 26.2], [-6.5, 6.72, 26.14], [-9.06, 6.57, 26.08], [-5.44, 6.23, 23.91], [-4.11, 13.56, 23.41], [-4.48, 3.52, 23.85], [-7.42, 5.39, 22.25], [-4.29, 12.68, 20.55], [-5.28, 6.45, 20.97], [-8.32, 8.05, 30.7], [1.63, 2.93, 30.77], [-0.97, 2.81, 30.56], [-8.33, 9.94, 28.48], [-0.14, 2.29, 28.37], [-0.99, 4.69, 28.32], [0.52, 1.84, 26.2], [-0.28, 4.21, 26.14], [-2.84, 4.06, 26.08], [0.05, 3.5, 23.95], [-2.22, 3.59, 23.4], [-9.18, 8.35, 23.88], [-2.39, 2.39, 21.46], [-3.85, 4.39, 20.7], [0.43, 2.11, 21.66], [-2.1, 5.53, 30.7], [-2.81, 7.95, 30.77], [-5.41, 7.84, 30.56], [-2.11, 7.42, 28.48], [-4.58, 7.32, 28.37], [-5.43, 9.72, 28.32], [-3.92, 6.87, 26.2], [-4.72, 9.23, 26.14], [-7.28, 9.08, 26.08], [-3.74, 8.63, 24.02], [-7.19, 7.58, 23.15], [-2.8, 5.94, 23.84], [-5.39, 9.15, 21.71], [-8.11, 7.41, 20.62], [-2.74, 7.71, 21.69], [-6.54, 10.56, 30.7], [3.41, 5.44, 30.77], [0.81, 5.33, 30.56], [-6.55, 12.45, 28.48], [1.63, 4.8, 28.37], [0.79, 7.2, 28.32], [2.29, 4.36, 26.2], [1.5, 6.72, 26.14], [-1.06, 6.57, 26.08], [1.69, 6.04, 23.99], [-0.54, 5.88, 23.42], [-7.95, 10.8, 23.76], [-0.07, 6.66, 21.05], [-1.42, 4.61, 20.7], [1.58, 4.55, 21.68], [-0.32, 8.05, 30.7], [-1.03, 10.46, 30.77], [-3.63, 10.35, 30.56], [-0.33, 9.94, 28.48], [-2.81, 9.83, 28.37], [-3.66, 12.23, 28.32], [-2.15, 9.38, 26.2], [-2.94, 11.75, 26.14], [-5.5, 11.59, 26.08], [-1.78, 10.84, 23.9], [-5.98, 9.81, 23.9], [-0.92, 8.29, 23.79], [-4.31, 11.26, 23.16], [-6.7, 12.05, 20.62], [-2.61, 10.53, 21.02], [-4.76, 13.07, 30.7], [-0.15, 0.42, 30.77], [2.59, 7.84, 30.56], [-10.1, 7.42, 28.48], [3.41, 7.32, 28.37], [-2.77, 2.18, 28.32], [4.07, 6.87, 26.2], [-2.06, 1.7, 26.14], [0.71, 9.08, 26.08], [-1.32, 0.96, 23.84], [1.46, 8.62, 23.66], [-6.39, 13.14, 23.8], [2.51, 7.26, 21.71], [0.11, 9.68, 20.72], [-5.47, 14.57, 21.56]], "largest_force_eV_per_A": 0.055}, "notes_on_the_results": {"warnings": ["The joined cell has rearranged, moving an atom of F in Ag₂F by 2.0 Å, and another search could end elsewhere.", "The crystals have begun to react or mix, and the values include that. These atoms have lost at least half of their shortest bonds to their own crystal, and are bonded to the other: 3 F of Ag₂F (from Ag to Hf) and 1 Ag of Ag₂F (from F to Hf).", "In the joined cell, through much of the slab of Ag₂F, some distances between neighbours have changed by about 0.4 Å beyond any strain, so it may no longer have the structure that is named."]}, "run_times": ["structure search with the learned potential PET-MAD and D3 (180 atoms): 511 s on 16 vCPUs (AMD EPYC).", "r²SCAN+rVV10 relaxation of a slab in our DFT code, 7 runs (90 to 180 atoms): 69 to 2,392 s each on 16 vCPUs (AMD EPYC, Intel Xeon).", "r²SCAN+rVV10 single point of a slab in our DFT code, 3 runs (180 atoms): 386 to 834 s each on 60 vCPUs (AMD EPYC, Intel Xeon).", "r²SCAN+rVV10 single point of a slab in our DFT code, 4 runs (90 atoms): 135 to 284 s each on 16 vCPUs (AMD EPYC, Intel Xeon)."]}